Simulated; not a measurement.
{"formula": "Ag2HgSnTe4", "space_group": "I-42m", "property": "Bader charges", "method": {"name": "r²SCAN+rVV10, with Bader's analysis of the density", "program": "our DFT code", "known_error": "In our tests on over 100 crystals, our DFT code's and VASP's mean charges of an element differed by 0.01 e in the median, and by about 0.3 e at most, in perchlorates, where our DFT code's match a calculation with all the electrons."}, "notes": ["A Bader charge is not an oxidation state: in a salt it's usually smaller, and in an alloy it also counts how the atoms share the space.", "Our own script averages the atoms' charges, and gives any maximum of the density on a bond between two like atoms of a non-metal or metalloid to those atoms.", "Electrons between the atoms, as in an electride, count as an atom's unless the density has a maximum there.", "The values leave out spin–orbit coupling.", "The remaining notes are on the crystal's structure and ground state.", "r²SCAN+rVV10 puts Cu's and Ag's filled d levels too high, so such a compound's gap is typically 0.6 to 1.1 eV too narrow, and can close."], "values": {"mean_charges_e": {"Ag": 0.12, "Hg": 0.18, "Sn": 0.81, "Te": -0.31}, "mean_basin_volumes_Å3": {"Ag": 25.3, "Hg": 30.0, "Sn": 26.8, "Te": 39.8}}, "structure": {"cell": {"a": 6.433, "c": 12.883}, "sites": [["Ag", "4d", 0, 0.5, 0.25], ["Hg", "2a", 0, 0, 0], ["Sn", "2b", 0, 0, 0.5], ["Te", "8i", 0.2457, 0.2457, 0.3706]], "relaxed_in": "r²SCAN+rVV10", "starting_structure": "a calculated one, made by putting other elements into a structure from the Materials Project or the Crystallography Open Database and relaxing it with the learned potential PET-OMat"}, "ground_state": {"method": "r²SCAN+rVV10", "program": "our DFT code", "energy_above_hull_meV_per_atom": 20, "magnetic_order": "none"}, "run_times": {"this_property": ["Our DFT code, r²SCAN+rVV10 single point with Bader charges (8 atoms, 392 k-points): 44 s on 4 vCPUs (AMD EPYC)."]}}